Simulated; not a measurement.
{"formula": "CrPt6Sn", "space_group": "P4/mmm", "property": "Mössbauer parameters", "of": {"nucleus": "119Sn"}, "method": {"name": "r²SCAN", "program": "dft", "known_error": "In our tests its isomer shifts missed 27 measured ones by 0.12 mm/s on average, and its splittings were typically a quarter off, and too large for tin(II)."}, "notes": ["The parameters are for atoms at rest. Velocities are for the γ ray of 23.87 keV. The splitting has the sign of eQVzz, for the excited level's tabulated quadrupole moment Q of −132 mb (Stone, IAEA, INDC(NDS)-0833, 2021).", "The hyperfine field rests on the calculated magnetic order, leaves out its orbital and dipolar parts, and isn't given as a value. At Sb in Pd₂MnSb it was 15% too large (Phys. Rev. C 13, OSTI 7362589).", "The isomer shift is against CaSnO₃ or SnO₂, from the density at the nucleus by a straight line that is fitted to the measured shifts of 27 sites. How well it ranks similar crystals hasn't been tested.", "Spin–orbit coupling is left out, which can move the gradients at and beside Pt and Sn. In our tests it moved some heavy elements' by next to nothing, and Bi's in Bi₂Se₃ by over half.", "The gradients are those of the magnetic state, whose order, uneven filling of the orbitals or slight distortion can give a site a gradient or an asymmetry that the structure's symmetry forbids.", "The remaining notes are on the crystal's structure and ground state.", "r²SCAN puts the magnetic metals Cr, Fe and Co too low in energy beside many of their compounds, so one that has been made can seem unstable, most of all where that element is among its competing phases.", "r²SCAN can give a metal moments that are too large, or that the real one lacks, and can choose the wrong order."], "structure": {"cell": {"a": 3.962, "c": 7.94}, "sites": [["Cr", "1a", 0, 0, 0], ["Pt", "1c", 0.5, 0.5, 0], ["Pt", "1d", 0.5, 0.5, 0.5], ["Pt", "4i", 0, 0.5, 0.2412], ["Sn", "1b", 0, 0, 0.5]], "relaxed_in": "r²SCAN", "starting_structure": "a calculated one from the Alexandria database"}, "values": {"sites": {"Sn": {"isomer_shift_mm_per_s": 1.34, "quadrupole_splitting_mm_per_s": -0.07, "Vzz_1e21_V_per_m2": 0.88, "asymmetry": 0, "Vzz_axis": "along c", "contact_hyperfine_field_T": null}}}, "ground_state": {"method": "r²SCAN", "program": "dft", "energy_above_hull_meV_per_atom": 22, "magnetic_order": "ferromagnetic"}, "notes_on_the_results": {"notes": ["At Sn the calculation gives a contact hyperfine field of −53.1 T, counted as positive along the crystal's net spin moment.", "By Löwdin's projections, Sn's valence shell holds 1.42 s and 2.66 p electrons, of which the p orbital along the axis of Vzz holds 0.90 electrons, and the two across it 0.88 each on average. These counts move charge from anions to cations, so they compare only between sites with like neighbours, and to about 0.03 electron. In our tests an imbalance of under 0.2 electron followed the gradient poorly. In a few test crystals an s electron was worth about +3.6 mm/s of shift, and a p electron −0.4."]}, "run_times": {"this_property": ["r²SCAN single point with electric field gradients, 2 runs (8 atoms, spin-polarised): 38 s (1,536 k-points) and 61 s (3,150 k-points) on 16 vCPUs.", "r²SCAN single point (8 atoms, 810 k-points, spin-polarised): 75 s on 4 vCPUs (AMD EPYC).", "Together these used 31 vCPU-minutes."]}}